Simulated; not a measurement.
{"step": "Al(CH3)3Br* → Al(CH3)2Br* + CH3*", "face": "Mo(321)", "about": "Part of a network of reactions for the thermal atomic layer deposition of Mo on itself. The slab was cut from the crystal at rev-vdW-DF2's lattice (a = 3.149 Å), and is 8.2 Å thick, with its lowest 45% of atoms held. It has narrow (110) terraces, between close-packed steps. In rev-vdW-DF2's tests of this slab with Cl, CO and an adatom, a finer k-mesh than the energies' moved an energy of adsorption by up to 0.02 eV (0.9%), a wider cell (where the site was the same) by 0.010 eV (0.5%), and more held layers by 0.007 eV (0.4%), where the percentages are of those energies' mean size.", "method": "Plane-wave PAW DFT in our DFT code. rev-vdW-DF2 made the structures and vibrations, from starts that learned potentials proposed, and r²SCAN+rVV10, optB88-vdW and RPBE are single points on those structures. optB88-vdW is close kin to rev-vdW-DF2, so their agreement shows little, and RPBE has no dispersion, so it binds large fragments too weakly. A star marks what is adsorbed. Each fragment is alone in its cell on a clean face, where a film that grows is crowded and rough. Energies are electronic, with no zero-point energy unless they say so. The slab is Mo66, with its lowest 30 atoms held, in a cell of 1.11 nm² by 27.5 Å, with a dipole correction. Its k-mesh is 2×2 shifted for structures and 3×3 for energies, which are extrapolated from a Gaussian smearing of 0.2 eV. Each energy had a search for lower electronic states. rev-vdW-DF2's also tested for a magnet, and the other methods have spin only where it found one. Wavenumbers are with the slab held still, so by the reduced mass the stretch of a bond to one of its atoms is too low, by up to about half where that atom is much the lighter. Reactants and products are each at their lowest found, and apart, from runs that aren't among those timed here. Atoms count as bonded within 1.22 times the sum of their covalent radii plus 0.1 Å, and hollows of different stacking aren't told apart.", "search": "The learned potential PET-MAD began 18 scans and 40 guesses with the bonds half made, and refined the lowest, which it also tried at 24 other places. Another learned potential climbed from 32 copies of the lowest tops. DFT tried 1 of the lowest paths, and a lower one may exist. Moves between sites and conformers are taken to be faster than the step. One calculator jumped between all these structures, which is the likely cause of any warning on its trajectory's energy.", "known_errors": ["Against 15 barriers of small molecules on Ru, Rh, Ir and NiAl, derived from measurements (three are those of functionals that match molecular beams, one of them RPBE), the mean absolute error was 0.41 eV (46% of the mean size) in rev-vdW-DF2, 0.50 (55%) in r²SCAN+rVV10, 0.35 (39%) in optB88-vdW and 0.16 (18%) in RPBE. On average rev-vdW-DF2 put the 7 from the gas 0.56 eV (77%) too low, the 5 splittings on the surface 0.29 eV (31%) too low and the 3 recombinations 0.28 eV (22%) too high. In rev-vdW-DF2, 29 differences between them of over 0.2 eV (0.87 on average) were 58% off, and 86% had the right sign. So rev-vdW-DF2 missed our pass mark (0.2 eV and 25%, with differences under 50% off and 85% right in sign). RPBE met it. Trends between faces are barely tested. No measured case had a halogen, a precursor or a large ligand, or was on Mo or a silicide.", "In all 26 whole reactions that were checked against tabulated enthalpies (of metal halides, carbonyls and RuO₄), all four methods put the way from the gaseous precursor to the film too far uphill, by a mean 1.6 to 1.9 eV a molecule (47% to 57% of the mean size). Their spread doesn't show this error, and how it's shared among the steps is unknown.", "A random 162 steps were searched again on PET-MAD alone, about three times as hard and from another seed. In rev-vdW-DF2 its top was over 0.1 eV lower (about 14% of a typical barrier) in 24, and that much higher in 11. Only 10 of the lower ones were converged saddles that lead to the products, and those were at most 0.5 eV lower.", "As a test of the program alone, VASP made r²SCAN+rVV10 single points on the same structures for 1099 steps of smaller fragments without spin. Its barriers differed from our DFT code's by a mean 0.004 eV (0.6% of their mean size), and by at most 0.03."], "outcome": "The top is a saddle that was converged on DFT's forces, with a negative curvature along its mode. DFT relaxations from its two sides gave the structures before and after it. Those could stop at 0.05 eV/Å, so either may be a shelf and no true minimum. The saddle's mode hardly changes the reacting Al–C distance, so it's mainly another motion, such as a turn, a slide or an approach to the slab.", "top_above_the_reactants_eV": {"rev-vdW-DF2": 0.19, "r²SCAN+rVV10": 0.2, "optB88-vdW": 0.22, "RPBE": 0.22, "range": "0.03 eV, 14% of their mean size (0.03 eV without RPBE)"}, "reaction_energy_eV": {"rev-vdW-DF2": -1.56, "r²SCAN+rVV10": -1.72, "optB88-vdW": -1.38, "RPBE": -1.24, "range": "0.48 eV, 33% of their mean size (0.34 eV without RPBE)", "signs": "agree"}, "rates": {"about": "By transition-state theory, at kT/h over the highest in free energy of the top and the two sides, with no tunnelling, diffusion or count of equivalent paths. Where two fragments meet, a constant is per site, and is to be multiplied by both coverages. The adsorbate's atoms vibrate harmonically on a rigid slab, with imaginary modes and those under 50 cm⁻¹ raised to that, which understates the entropy of what is loosely bound.", "°C": [200, 300, 400], "forward": {"rev-vdW-DF2_zero_point_change_to_the_top_eV": -0.03, "rev-vdW-DF2_prefactor_over_the_top_at_300_°C_per_s": "2.4e+12", "log10_rate_constant_per_s": {"rev-vdW-DF2": [10.6, 10.9, 11.1], "r²SCAN+rVV10": [10.5, 10.9, 11.1], "optB88-vdW": [10.3, 10.7, 11.0], "RPBE": [10.3, 10.7, 10.9], "range": [0.3, 0.2, 0.2], "range_without_RPBE": [0.3, 0.2, 0.1]}}, "backward": {"rev-vdW-DF2_zero_point_change_to_the_top_eV": 0.02, "rev-vdW-DF2_prefactor_over_the_top_at_300_°C_per_s": "3.4e+13", "log10_rate_constant_per_s": {"rev-vdW-DF2": [-5.4, -2.1, 0.3], "r²SCAN+rVV10": [-7.1, -3.5, -1.0], "optB88-vdW": [-3.7, -0.6, 1.5], "RPBE": [-2.2, 0.5, 2.5], "range": [4.9, 4.0, 3.5], "range_without_RPBE": [3.4, 2.9, 2.5]}}}, "in_rev-vdW-DF2": {"apart": {"Al(CH3)3Br*": "Br to 2 Mo; C to 1 Mo", "Al(CH3)2Br*": "Al to 5 Mo; Br to 2 Mo; C to 1 Mo", "CH3*": "C to 2 Mo"}, "along_the_path": {"before": {"eV_against_the_top_on_the_structures_mesh": -0.17, "parting_Al1–C11_Å": 2.02, "bonded": "Br to 2 Mo; C to 1 Mo"}, "top": {"eV_against_the_top_on_the_structures_mesh": 0.0, "parting_Al1–C11_Å": 2.04, "bonded": "Br to 2 Mo; C to 1 Mo; H to 1 Mo"}, "after": {"eV_against_the_top_on_the_structures_mesh": -0.94, "parting_Al1–C11_Å": 3.03, "bonded": "Al to 2 Mo; Br to 2 Mo; C to 2 Mo; H to 1 Mo"}}, "at_the_top": {"bonds_to_the_slab_Å": {"Br2–Mo(s)": [2.65, 2.65], "C11–Mo(s)": [2.42], "H14–Mo(s)": [2.14]}, "own_bonds_Å": {"Al1–Br2": 2.84, "Al1–C3": 1.99, "Al1–C7": 1.97, "Al1–C11": 2.04}, "bader_charge_e": -0.65, "bader_charges_e": {"Al1": 2.22, "Br2": -0.62, "C3": -0.74, "C7": -0.7, "C11": -0.78}, "work_function_eV": {"clean": 4.45, "with_it": 4.2}, "d_band_centre_of_the_bonded_atoms_when_clean_eV": -0.15, "largest_move_of_a_slab_atom_Å": 0.15, "wavenumbers_cm-1": "68i 38 60 66 73 76 103 119 150 151 157 179 184 279 387 456 497 564 575 596 638 681 692 722 1061 1081 1179 1342 1373 1395 1402 1408 1443 2610 2717 2772 2883 2922 2943 2979 2989 3012", "structure_Å": "Al1 0.00 0.00 2.83; Br2 -2.76 0.41 2.29; C3 0.75 1.65 2.01; H4 -0.07 2.25 1.56; H5 1.30 2.28 2.72; H6 1.46 1.31 1.21; C7 -0.49 0.03 4.74; H8 -1.00 0.96 5.03; H9 -1.13 -0.81 5.02; H10 0.43 -0.05 5.34; C11 0.85 -1.81 2.42; H12 1.42 -2.02 3.35; H13 0.17 -2.70 2.35; H14 1.67 -1.83 1.64; Mo(s) -3.80 1.41 0.06; Mo(s) -1.79 -0.55 0.01; Mo(s) 0.23 -2.32 0.14"}}, "run_times": ["a search for a fragment's poses with the learned potential PET-MAD (80 atoms): 596 s on 16 vCPUs (AMD EPYC).", "a search for a step's saddles with the learned potential PET-MAD (80 atoms): 856 s on 16 vCPUs (Intel Xeon).", "rev-vdW-DF2 search for a saddle and its ends in our DFT code, with the learned potential PET-MAD choosing the steps (80 atoms): 526 s on 16 vCPUs (AMD EPYC).", "rev-vdW-DF2 relaxation of a slab in our DFT code (66 atoms): 29 s on 16 vCPUs (AMD EPYC).", "rev-vdW-DF2 single point on a slab in our DFT code, with a search for lower electronic states, 3 runs (66 to 80 atoms): 27 to 341 s each on 16 vCPUs (AMD EPYC).", "r²SCAN+rVV10 single point on a slab in our DFT code, with a search for lower electronic states, 2 runs (66 to 80 atoms): 185 to 438 s each on 16 vCPUs (AMD EPYC, Intel Xeon).", "optB88-vdW single point on a slab in our DFT code, with a search for lower electronic states, 2 runs (66 to 80 atoms): 40 to 59 s each on 16 vCPUs (AMD EPYC).", "RPBE single point on a slab in our DFT code, with a search for lower electronic states, 2 runs (66 to 80 atoms): 35 to 45 s each on 16 vCPUs (AMD EPYC).", "searches for saddles and their ends with a learned potential, and not DFT (80 atoms): 11 s on one shared H100.", "rev-vdW-DF2 force constants of an adsorbate by finite differences in our DFT code, 3 runs (80 atoms): 456 to 1,110 s each on 16 vCPUs (AMD EPYC, Intel Xeon)."]}